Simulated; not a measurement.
{"formula": "Li2B4O7", "space_group": "I4_1cd", "property": "phonon spectrum", "method": {"name": "harmonic phonons by finite displacements in r²SCAN", "program": "The DFT code for the forces and phonopy 4.13 for the interpolation, with our own scripts for the force constants and sums", "known_error": "In our tests of r²SCAN on insulators without moments, the highest optical frequency at Γ, without any longitudinal shift, was typically 1.3% from the measured one (91 crystals) and the entropy at 298 K 1.2% (62), with nine in ten within about 6 and 4%, but one soft polar mode was 30% too low."}, "notes": ["The force constants are from frozen waves at 4 distinct wavevectors, on a superlattice that is at least 16 Å across.", "The LO–TO splitting is from Born charges and ε∞ found by perturbation theory with r²SCAN.", "The sums over the modes are given whether or not the crystal survives to each temperature, and leave out anharmonicity and thermal expansion.", "An instability between the calculated wavevectors could be missed, as could a weak one to a uniform strain.", "The Debye temperature is that of a Debye spectrum with the same mean frequency, and can lie far from the usual one, which rests on the sound waves.", "The dispersion's lines are in the reciprocal axes of the conventional cell, and run from Γ up to the wave that doubles the primitive cell. A point with * is interpolated, which is least sure for the lowest branches, and can make a real mode imaginary. At ζ = 0 the longitudinal modes have their shift for that direction. Only the lowest and the highest modes are listed, and … stands for the rest.", "Wavevectors q are in the reciprocal axes of the conventional cell.", "The remaining notes are on the crystal's structure and ground state.", "The gap in r²SCAN is typically 20 to 30% too narrow, by our tests."], "caution": "The crystal's structure or ground state is in some doubt; see the notes after the results.", "values": {"has_imaginary_modes": false, "highest_frequency_cm-1": 1506, "optical_frequencies_at_gamma_cm-1": [100, 111, 111, 132, 132, 139, 139, 164, 167, 168, 168, 169, 190, 190, 208, 211, 211, 211, 213, 235, 235, 235, 239, 243, 257, 272, 282, 286, 287, 287, 301, 304, 320, 320, 330, 330, 330, 347, 357, 364, 364, 364, 364, 369, 375, 378, 378, 381, 381, 390, 399, 416, 425, 425, 428, 429, 433, 433, 447, 464, 467, 467, 482, 493, 498, 510, 515, 515, 518, 519, 519, 523, 528, 544, 550, 552, 552, 598, 598, 659, 659, 664, 668, 668, 672, 683, 683, 689, 707, 708, 708, 713, 720, 720, 725, 727, 731, 760, 760, 776, 777, 777, 778, 812, 812, 840, 848, 864, 864, 871, 871, 876, 877, 913, 915, 915, 918, 931, 931, 977, 978, 978, 989, 989, 991, 1043, 1052, 1098, 1100, 1134, 1134, 1150, 1150, 1179, 1182, 1186, 1218, 1312, 1321, 1339, 1339, 1358, 1359, 1359, 1371, 1402, 1405, 1439, 1439, 1458, 1470, 1470, 1506], "frequencies_at_zone_boundary_cm-1": {"q = (0, 0, 1)": [40, 40, 92, 92, 141, 141, 150, 150, 151, 151, 171, 171, 186, 186, 187, 187, 191, 191, 200, 200, 228, 228, 241, 241, 251, 251, 256, 256, 262, 262, 274, 274, 289, 289, 295, 295, 317, 317, 320, 320, 339, 339, 357, 357, 377, 377, 379, 379, 380, 380, 393, 393, 407, 407, 410, 410, 416, 416, 447, 447, 447, 447, 459, 459, 470, 470, 472, 472, 501, 501, 507, 507, 538, 538, 538, 538, 579, 579, 582, 582, 618, 618, 623, 623, 655, 655, 661, 661, 672, 672, 688, 688, 706, 706, 708, 708, 713, 713, 724, 724, 771, 771, 774, 774, 815, 815, 821, 821, 844, 844, 865, 865, 870, 870, 874, 874, 909, 909, 918, 918, 974, 974, 980, 980, 982, 982, 990, 990, 1066, 1066, 1104, 1104, 1116, 1116, 1168, 1168, 1186, 1186, 1193, 1193, 1334, 1334, 1341, 1341, 1359, 1359, 1374, 1374, 1421, 1421, 1447, 1447, 1477, 1477, 1480, 1480], "q = (1/2, 1/2, 0)": [74, 74, 95, 95, 106, 106, 130, 130, 136, 136, 153, 153, 175, 175, 192, 192, 199, 199, 212, 212, 229, 229, 232, 232, 246, 246, 256, 256, 266, 266, 270, 270, 306, 306, 307, 307, 326, 326, 331, 331, 341, 341, 343, 343, 368, 368, 375, 375, 386, 386, 392, 392, 406, 406, 407, 407, 427, 427, 442, 442, 451, 451, 456, 456, 470, 470, 486, 486, 501, 501, 515, 515, 526, 526, 534, 534, 558, 558, 584, 584, 601, 601, 630, 630, 652, 652, 677, 677, 684, 684, 686, 686, 707, 707, 716, 716, 723, 723, 732, 732, 768, 768, 768, 768, 809, 809, 813, 813, 839, 839, 851, 851, 878, 878, 890, 890, 912, 912, 926, 926, 948, 948, 968, 968, 998, 998, 1007, 1007, 1062, 1062, 1072, 1072, 1140, 1140, 1151, 1151, 1190, 1190, 1200, 1200, 1331, 1331, 1335, 1335, 1368, 1368, 1382, 1382, 1404, 1404, 1454, 1454, 1464, 1464, 1498, 1498], "q = (1/2, 0, 1/2)": [74, 74, 82, 82, 106, 106, 130, 130, 145, 145, 160, 160, 170, 170, 193, 193, 207, 207, 212, 212, 223, 223, 228, 228, 250, 250, 254, 254, 266, 266, 281, 281, 293, 293, 302, 302, 322, 322, 332, 332, 342, 342, 358, 358, 369, 369, 376, 376, 379, 379, 390, 390, 402, 402, 416, 416, 421, 421, 437, 437, 451, 451, 462, 462, 470, 470, 494, 494, 502, 502, 515, 515, 519, 519, 534, 534, 555, 555, 578, 578, 610, 610, 633, 633, 646, 646, 678, 678, 685, 685, 697, 697, 703, 703, 713, 713, 719, 719, 731, 731, 769, 769, 773, 773, 788, 788, 818, 818, 854, 854, 860, 860, 868, 868, 881, 881, 913, 913, 921, 921, 953, 953, 977, 977, 983, 983, 1008, 1008, 1055, 1055, 1092, 1092, 1137, 1137, 1160, 1160, 1182, 1182, 1200, 1200, 1323, 1323, 1349, 1349, 1359, 1359, 1377, 1377, 1415, 1415, 1439, 1439, 1473, 1473, 1493, 1493]}, "dispersion_cm-1": {"(ζ, 0, 0)": {"ζ = 0": [0, 0, 0, 100, 111, 111, 132, 138, 139, 139, 164, 167, 168, 169, 169, 190, 191, "…", 1458, 1458, 1470, 1493, 1506], "ζ = 1/2*": [64, 79, 88, 102, 103, 111, 116, 126, 139, 149, 149, 161, 172, 180, 188, "…", 1456, 1460, 1470, 1494, 1497], "ζ = 1": [40, 40, 92, 92, 141, 141, 150, 150, 151, 151, 171, 171, 186, 186, 187, 187, 191, 191, 200, 200, 228, 228, 241, 241, 251, 251, 256, 256, 262, 262, "…", 1374, 1374, 1421, 1421, 1447, 1447, 1477, 1477, 1480, 1480]}, "(ζ, ζ, 0)": {"ζ = 0": [0, 0, 0, 100, 111, 111, 132, 138, 139, 139, 164, 167, 168, 169, 169, 190, 191, "…", 1458, 1458, 1470, 1493, 1506], "ζ = 1/4*": [59, 60, 82, 95, 99, 102, 122, 128, 137, 145, 149, 165, 169, 179, 183, "…", 1451, 1457, 1473, 1494, 1503], "ζ = 1/2": [74, 74, 95, 95, 106, 106, 130, 130, 136, 136, 153, 153, 175, 175, 192, 192, 199, 199, 212, 212, 229, 229, 232, 232, 246, 246, 256, 256, 266, 266, "…", 1382, 1382, 1404, 1404, 1454, 1454, 1464, 1464, 1498, 1498]}, "(0, 0, ζ)": {"ζ = 0": [0, 0, 0, 100, 111, 111, 132, 132, 139, 139, 164, 168, 168, 168, 169, 190, 190, 208, 211, 211, 211, 230, 235, 235, 235, "…", 1439, 1439, 1448, 1458, 1470, 1470, 1506], "ζ = 1/2*": [68, 68, 74, 78, 78, 111, 135, 135, 153, 153, 167, 167, 174, 179, 179, 198, 201, 203, 203, 217, 217, 219, "…", 1429, 1429, 1445, 1454, 1476, 1476, 1504], "ζ = 1": [40, 40, 92, 92, 141, 141, 150, 150, 151, 151, 171, 171, 186, 186, 187, 187, 191, 191, 200, 200, 228, 228, 241, 241, 251, 251, 256, 256, 262, 262, "…", 1374, 1374, 1421, 1421, 1447, 1447, 1477, 1477, 1480, 1480]}}, "density_of_states": {"bin_width_cm-1": 100, "percent_of_modes": [3, 8, 11, 12, 10, 8, 8, 9, 7, 7, 4, 5, 0, 5, 5, 0]}, "mean_frequency_cm-1": 647, "mean_frequency_by_element_cm-1": {"Li": 343, "B": 901, "O": 588}, "debye_temperature_of_the_mean_frequency_K": 1240, "widest_gap_cm-1": 94, "branch_groups": [{"branches": 100, "range_cm-1": [0, 733], "kinetic_energy_percent": {"O": 58, "Li": 24, "B": 18}}, {"branches": 8, "range_cm-1": [760, 825], "kinetic_energy_percent": {"O": 82, "B": 17}}, {"branches": 8, "range_cm-1": [838, 894], "kinetic_energy_percent": {"B": 58, "O": 42}}, {"branches": 20, "range_cm-1": [909, 1168], "kinetic_energy_percent": {"O": 54, "B": 46}}, {"branches": 4, "range_cm-1": [1179, 1218], "kinetic_energy_percent": {"B": 67, "O": 32}}, {"branches": 16, "range_cm-1": [1312, 1506], "kinetic_energy_percent": {"B": 73, "O": 27}}], "zero_point_energy_meV_per_atom": 120.2, "vibrational_free_energy_meV_per_atom": {"50 K": 120, "100 K": 120, "200 K": 115, "298 K": 107, "600 K": 54, "1000 K": -63}, "vibrational_entropy_J_per_K_mol_atoms": {"50 K": 0.5, "100 K": 2.0, "200 K": 6.3, "298 K": 10.7, "600 K": 22.4, "1000 K": 33.4}, "isochoric_heat_capacity_J_per_K_mol_atoms": {"50 K": 1.1, "100 K": 3.8, "200 K": 9.1, "298 K": 13.2, "600 K": 19.9, "1000 K": 22.8}, "isochoric_specific_heat_at_298_K_J_per_g_K": 1.01, "mean_on_site_force_constant_N_per_m": {"Li": 55, "B": 614, "O": 440}, "rms_displacement_along_one_axis_at_298_K_Å": {"Li": 0.13, "B": 0.079, "O": 0.089}, "rms_displacement_along_one_axis_at_0_K_Å": {"Li": 0.091, "B": 0.052, "O": 0.055}, "rms_displacement_by_axis_at_298_K_Å": {"Li": {"c": 0.141, "perpendicular to c": 0.125}, "B": {"c": 0.087, "perpendicular to c": 0.075}, "O": {"c": 0.101, "perpendicular to c": 0.082}}}, "measured": ["Measured: heat capacity 183.05 J/(mol K) (single crystal, 298.15 K, drop calorimetry).", "Measured: heat capacity 182.29 J/(mol K), or 14.022 J/(K·mol of atoms) (298.15 K).", "Measured: highest zone-centre phonon 1428 cm⁻¹ (Raman scattering).", "Measured: standard entropy 156 J/(mol K) (298 K)."], "structure": {"cell": {"a": 9.443, "c": 10.471}, "sites": [["Li", "16b", 0.1569, 0.1727, 0], ["B", "16b", 0.0521, 0.1128, 0.7409], ["B", "16b", 0.0853, 0.3317, 0.6093], ["O", "8a", 0, 0, 0.1613], ["O", "16b", 0.058, 0.3438, 0.089], ["O", "16b", 0.0689, 0.1778, 0.3134], ["O", "16b", 0.1362, 0.2193, 0.6753]], "relaxed_in": "r²SCAN", "starting_structure": "a measured one from the Crystallography Open Database"}, "ground_state": {"method": "r²SCAN", "program": "dft", "energy_above_hull_meV_per_atom": 1, "magnetic_order": "none"}, "notes_on_the_results": {"notes": ["The optical frequencies at Γ are without the shift of the longitudinal modes, which takes none above the highest.", "The zone's boundary is listed only where a wave doubles the cell. The softest mode there has 74% of its kinetic energy on O and 20% on B. O moves furthest.", "The remaining notes are on the crystal's structure and ground state.", "Learned potentials relaxed some other structures of this formula and put them higher, and DFT didn't calculate them, so one may still be lower."]}, "run_times": {"this_property": ["r²SCAN single point (52 atoms, 32 k-points): 35 s on 4 vCPUs (Intel Xeon).", "r²SCAN single point, 178 runs: from 8 s (52 atoms, 32 k-points) to 88 s (104 atoms, 16 k-points) on 16 vCPUs, summing to 68 min.", "r²SCAN DFPT permittivity and Born charges with their ground state (52 atoms, 3×3×3 k-mesh, further k-points of its own for the field's response): 18 s on 16 vCPUs (Intel Xeon).", "phonopy, phonon spectrum and thermal properties from given force constants (52 atoms): 13 s on 4 vCPUs (AMD EPYC).", "phonopy, phonon density of states from given force constants (52 atoms): 5 s on 4 vCPUs (AMD EPYC).", "phonopy, phonon dispersion from given force constants (52 atoms): 4 s on 4 vCPUs (AMD EPYC).", "Together these used 18 vCPU-hours."]}}